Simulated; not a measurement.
{"formula": "PtSb2", "space_group": "Pa-3", "property": "relaxed structure and ground state", "method": {"name": "BEEF-vdW", "program": "VASP 6.6.1", "in_general": "The crystal is relaxed with density functional theory in VASP, a plane-wave PAW code, using BEEF-vdW, a nonlocal van der Waals functional that was trained on molecules, solids and surfaces, with spin. DFT starts from a learned potential's guess (PET-MAD or PET-OMat) where that lies near the starting structure, and from the starting structure too where the guess goes far. A few collinear magnetic orders are tried wherever a moment survives, and the relaxation keeps the starting symmetry unless such an order lowers it. All this is at 0 K, for perfectly ordered crystals, without zero-point energy, spin–orbit coupling or a Hubbard U. VASP gives the energies, forces and stresses, and our own optimiser moves the atoms and the cell, with the stress corrected for the finite cutoff."}, "values": {"volume_Å3_per_atom": 24.1, "density_g_per_cm3": 10.07, "formation_energy_eV_per_atom": -0.405, "band_gap_eV": 0.0, "magnetic_order": "none"}, "structure": {"cell": {"a": 6.613}, "sites": [["Pt", "4a", 0, 0, 0], ["Sb", "8c", 0.375, 0.375, 0.375]], "relaxed_in": "BEEF-vdW", "starting_structure": "a measured one from the Crystallography Open Database", "before_relaxation": {"space_group": "Pa-3", "cell": {"a": 6.442}, "sites": [["Pt", "4a", 0, 0, 0], ["Sb", "8c", 0.3753, 0.3753, 0.3753]]}}, "measured": ["Measured at an unlisted temperature: a = 6.442 Å (Zeitschrift für anorganische und allgemeine Chemie, 1994; COD 9012348). The relaxed volume is 8.2% larger. In the measured cell, the relaxed fractional coordinates put every atom within 0.01 Å of its measured place."], "notes_on_the_results": {"notes": ["Relaxed PtSb₂: space group Pa-3, 12 atoms in the primitive cell, 24.10 Å³ per atom, 10.07 g/cm³", "Neighbours: Pt has 6 Sb at 2.74 Å [octahedron, angles 85 to 95°]. Sb has 3 Pt at 2.74 Å and 1 Sb at 2.86 Å.", "Formation energy: −0.405 eV per atom, from fcc Pt (space group Fm-3m, ferromagnetic in BEEF-vdW, unlike the real metal) and rhombohedral Sb (space group R-3m).", "Magnetism: no moments. No lower state came from starting with parallel spins.", "Band gap (BEEF-vdW): none, as the valence and conduction bands overlap, by at least 0.38 eV. The density of states at the Fermi level, averaged over about 0.1 eV, is 0.17 per eV per atom."]}, "run_times": {"this_calculation": ["VASP, BEEF-vdW single point, 4 runs (12 atoms): from 39 s (3×3×3 k-mesh, spin-polarised, light settings) to 3.0 min (250 k-points) on 16 vCPUs, summing to 6.9 min.", "The learned potential PET-OMat, finite-difference Hessian to precondition DFT's relaxation (12 atoms): 9 s on 4 vCPUs (AMD EPYC).", "VASP, BEEF-vdW relaxation (12 atoms, 5×5×5 k-mesh, 3 steps): 2.6 min on 16 vCPUs (Intel Xeon).", "VASP, BEEF-vdW single point with band energies (12 atoms, 250 k-points, bands at 181 k-points): 12 min on 16 vCPUs (Intel Xeon).", "Together these used 5.8 vCPU-hours."]}}